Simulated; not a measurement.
{"formula": "CaAg4Al2", "space_group": "I4/mmm", "property": "plasma frequency and Fermi velocity", "method": {"name": "r²SCAN", "program": "The DFT code and BoltzTraP2 26.3.1", "known_error": "In our tests on 28 metals, its plasma frequencies missed the measured ones by 13% in the median and were mostly too high, most of all in the magnets Fe and FeSn, at 1.7 and 2.6 times the measured."}, "notes": ["BoltzTraP2 interpolated the bands from 405 irreducible k-points. The sums over the Fermi surface are at 300 K, without spin–orbit coupling. The plasma frequency is Drude's, unscreened. All electrons are taken to have one mean free path λ, which isn't calculated. Correlations that make electrons heavier are left out."], "structure": {"cell": {"a": 6.91, "c": 5.431}, "sites": [["Ca", "2a", 0, 0, 0], ["Ag", "8h", 0.3006, 0.3006, 0], ["Al", "4d", 0, 0.5, 0.25]], "relaxed_in": "r²SCAN", "starting_structure": "a calculated one from the Alexandria database"}, "values": {"plasma_frequency_eV": 5.68, "rms_fermi_velocity_1e5_m_per_s": 9.1, "resistivity_times_mean_free_path_1e-16_ohm_m2": 14.3, "lowest_plasma_frequency_eV": 5.03, "highest_plasma_frequency_eV": 5.97, "resistivity_times_mean_free_path_along_best_axis_1e-16_ohm_m2": 12.8, "resistivity_times_mean_free_path_along_worst_axis_1e-16_ohm_m2": 18.9}, "ground_state": {"method": "r²SCAN", "program": "dft", "energy_above_hull_meV_per_atom": 14, "magnetic_order": "none"}, "notes_on_the_results": {"notes": ["The plasma frequency is 5.97 eV in the ab plane and 5.03 along c, with a root mean square of 5.68. On their own k-mesh, these sums have 0.28 states per eV and atom at the Fermi level.", "The resistivity times λ is 12.8 × 10⁻¹⁶ Ω m² in the ab plane and 18.9 along c, with a harmonic mean of 14.3."]}, "run_times": {"this_property": ["r²SCAN single point with band energies, 2 runs (7 atoms, 7×7×7 k-mesh): 12 s (bands at 75 k-points) and 16 s (bands at 150 k-points) on 4 vCPUs (AMD EPYC).", "r²SCAN single point with band energies, 3 runs (7 atoms, 7×7×7 k-mesh): from 8 s (bands at 405 k-points) to 13 s (bands at 320 k-points) on 16 vCPUs (AMD EPYC), summing to 30 s.", "BoltzTraP2, band interpolation and Boltzmann transport, 3 runs (7 atoms, 4 bands): from 10 s (75 irreducible k-points) to 11 s (405 irreducible k-points) on 4 vCPUs (Intel Xeon), summing to 31 s.", "Together these used 12 vCPU-minutes."]}}